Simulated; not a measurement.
{"formula": "La2ZnTiO6", "space_group": "P2_1/c", "property": "point defect", "of": {"defect": "V on Zn's site"}, "method": {"name": "HSE06 supercell at one k-point, with the atoms held where r²SCAN left them after a search in PBEsol, and corrected for its size", "program": "VASP 6.6.1, with our DFT code for the band gap and the permittivities, and pydefect 0.10.1 for the correction", "known_error": "Twelve levels of V to Ni in five semiconductors, none an oxide or halide, lay 0.2 eV too near the valence band on average and up to 0.75."}, "notes": ["Charges from +3 to −1 were calculated, in a supercell of 80 atoms whose images lie 11.1 Å apart. There, at one mean-value k-point, away from Γ, VASP relaxed 23 defect structures with PBEsol, and then, with r²SCAN, the best at each charge that the defect held. A relaxation stops, often at its first step in the second functional, once it is predicted to gain under 4 meV more in the first or 8 meV in the second, and that gain is counted. One that runs out of steps may have up to 50 meV left. The size correction (after Kumagai and Oba) uses a static permittivity of 37 to 40 by axis.", "VASP then ran HSE06 on five of the defect's structures and on the perfect cell, with the atoms held. Those are the states that were stable in r²SCAN or might become so, with any other spin that lay lowest in PBEsol but that neither of the two could hold, and the hybrid hasn't tested any other charge. The valence-band top is the perfect cell's highest level, moved by r²SCAN's step from its k-point to the true top, and the gap of 4.7 eV is HSE06's by our DFT code.", "Where V has a partly filled d or f shell, its levels are less sure, since its structures and spins come from semilocal functionals, and a hybrid too can misplace such a shell.", "Only the nearest neighbours are listed, so longer bonds may be left out.", "In such a compound of Ti, HSE06's gap may be too wide as well as too narrow, and the levels' depths err with it.", "The remaining notes are on the crystal's structure and ground state.", "In a wide-gap oxide of Ti, V, Nb, Ta, Mo or W, the gap in r²SCAN is typically 0 to 15% below the measured edge of absorption, by our tests."], "caution": "Some of these results are doubtful; see the notes after them.", "values": {"host_band_gap_eV": 4.69, "stable_charges": null, "transition_levels": [{"charges": "+3/+2", "above_valence_band_eV": 1.37, "below_conduction_band_eV": 3.32}, {"charges": "+2/+1", "above_valence_band_eV": 2.25, "below_conduction_band_eV": 2.44}, {"charges": "+1/0", "above_valence_band_eV": 3.35, "below_conduction_band_eV": 1.33}, {"charges": "0/-1", "above_valence_band_eV": null, "below_conduction_band_eV": null}]}, "structure": {"cell": {"a": 5.568, "b": 5.629, "c": 9.651, "beta": 125.17}, "sites": [["La", "4e", 0.2572, 0.0387, 0.7492], ["Zn", "2a", 0, 0, 0], ["Ti", "2d", 0.5, 0, 0.5], ["O", "4e", 0.1773, 0.0205, 0.2588], ["O", "4e", 0.2628, 0.7023, 0.0421], ["O", "4e", 0.3433, 0.2192, 0.0446]], "relaxed_in": "r²SCAN", "starting_structure": "a measured one from the Crystallography Open Database"}, "ground_state": {"method": "r²SCAN", "program": "our DFT code", "energy_above_hull_meV_per_atom": 0, "magnetic_order": "none"}, "notes_on_the_results": {"notes": ["The study in r²SCAN has these doubts. At a charge of −1, but for the move of the conduction-band bottom to HSE06's, electrons are bound hardly more deeply than in the perfect crystal, if at all, and may lie on the host. So that charge isn't counted. Whether a charge more negative than 0 is stable isn't known, since that turns on an energy that this method can't give. The hybrid ran only on its structures, so a level beside a charge of −1 isn't settled here either.", "As the Fermi level rises through the gap, the defect's charge seems to go from +3 to +2, then +1, then 0, then −1. (+3/+2) lies 1.37 eV above the valence-band top and 3.32 eV below the conduction-band bottom. (+2/+1) lies 2.25 eV above the valence-band top and 2.44 eV below the conduction-band bottom. (+1/0) lies 3.35 eV above the valence-band top and 1.33 eV below the conduction-band bottom. (0/−1) isn't settled, and came out 4.35 eV above the valence-band top and 0.34 eV below the conduction-band bottom.", "Counting from the valence-band top, the study from r²SCAN's energies, in the same gap, has (+3/+2) at 1.99 eV; (+2/+1) at 2.63 eV; (+1/0) at 3.21 eV; (0/−1) at 4.18 eV. Not all of that study's levels are settled.", "At a charge of +3, it has 6 O at 1.89 to 1.92 Å, where Zn had 6 O at 2.10 Å. At a charge of +2, with one unpaired electron and 89% of the atoms' spin on one V, it has 6 O at 1.88 to 2.01 Å, where Zn had 6 O at 2.10 Å. At a charge of +1, with two unpaired electrons and 96% of the atoms' spin on one V, it has 6 O at 2.01 to 2.03 Å, where Zn had 6 O at 2.10 Å. At a charge of 0, with three unpaired electrons and 89% of the atoms' spin on one V, it has 6 O at 2.07 Å, where Zn had 6 O at 2.10 Å. At a charge of −1, with two unpaired electrons and 70% of the atoms' spin on one V, it has 6 O at 2.07 Å, where Zn had 6 O at 2.10 Å.", "At a charge of −1, HSE06 leaves a force of 1.6 eV/Å, net of any in the perfect cell, on an atom, so that state might gain up to some tenths of an eV by relaxing."]}, "run_times": {"this_property": ["Our DFT code, r²SCAN single point (20 atoms, 36 k-points): 17 s on 4 vCPUs (AMD EPYC).", "Our DFT code, HSE06 single point with band energies (20 atoms, 24 k-points, bands at 5 k-points): 2.1 min on 16 vCPUs (AMD EPYC).", "Our DFT code, r²SCAN single point with band energies (20 atoms, 72 k-points, bands at 4 k-points): 25 s on 4 vCPUs (AMD EPYC).", "Our DFT code, r²SCAN DFPT Γ-point phonons, permittivity and Born charges with their ground state (20 atoms, 36 k-points, further k-points of its own for the field's response): 48 s on 16 vCPUs (AMD EPYC).", "pydefect, finite-size charge corrections, 27 runs: 2 to 4 s each on 4 vCPUs, summing to 61 s.", "Its runs, timed or not, include those on the perfect crystal, and the semilocal search for the defect's structures."]}}